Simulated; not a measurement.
{"formula": "CsTlZn2Cl8", "space_group": "R-3", "property": "relaxed structure and formation energy", "method": {"name": "r²SCAN+rVV10", "program": "dft"}, "notes": ["The values with spin–orbit coupling rest on a further run, with no atom moved. All the others leave it out.", "The hull is built from a list of measured and predicted phases of these elements, in the same method. Most of those were relaxed by a learned potential and then loosely by DFT, which in a few left the potential's cell as it was.", "Without spin–orbit coupling, which lowers free atoms of Tl, Pb, Bi and Po, the cohesive energy is too high.", "A label such as Cl1 counts that element's sites, in the structure's order.", "The formation energy is relative to bcc Cs, hcp Tl, hcp Zn and Cl₂ molecules.", "Our list of phases has no other structure of this formula, so none was compared.", "The gap of a halide in r²SCAN+rVV10 is typically 25 to 35% too narrow, by our tests."], "caution": "Some of these results are doubtful; see the notes after them.", "structure": {"cell": {"a": 6.324, "c": 27.596}, "sites": [["Cs", "3a", 0, 0, 0], ["Tl", "3b", 0, 0, 0.5], ["Zn", "6c", 0, 0, 0.2492], ["Cl", "6c", 0, 0, 0.3284], ["Cl", "18f", 0.0104, 0.3472, 0.7788]], "relaxed_in": "r²SCAN+rVV10", "before_relaxation": {"source": "a calculated one from the Alexandria database", "space_group": "R-3", "cell": {"a": 6.462, "c": 31.158}, "sites": [["Cs", "3a", 0, 0, 0], ["Tl", "3b", 0, 0, 0.5], ["Zn", "6c", 0, 0, 0.2406], ["Cl", "6c", 0, 0, 0.3119], ["Cl", "18f", 0.0021, 0.3418, 0.7831]]}}, "values": {"formation_energy_eV_per_atom": -1.431, "energy_above_hull_meV_per_atom": 26, "cohesive_energy_eV_per_atom": 2.85, "band_gap_eV": 1.75, "gap_is_direct": false, "least_direct_gap_eV": 1.81, "density_g_per_cm3": 3.92, "volume_Å3_per_atom": 26.55, "magnetic_order": "none", "formation_energy_with_spin_orbit_eV_per_atom": -1.423, "band_gap_with_spin_orbit_eV": 1.74, "least_direct_gap_with_spin_orbit_eV": 1.76, "dimensions_of_bonding": 3, "is_polar": false, "nearest_neighbours_Å": {"Zn–Cl": 2.19, "Tl–Cl": 2.61, "Cs–Cl": 3.65}, "neighbours": {"Cs": "12 Cl (6 at 3.65 and 6 at 3.70 Å) [CsCl₁₂ cuboctahedron]", "Tl": "6 Cl at 2.61 Å [TlCl₆ octahedron]", "Zn": "4 Cl (1 at 2.19 and 3 at 2.30 Å) [ZnCl₄ tetrahedron]", "Cl1": "1 Zn at 2.19 Å and 3 Cs at 3.65 Å", "Cl2": "1 Zn at 2.30 Å, 1 Tl at 2.61 Å (Zn–Cl–Tl 122°) and 1 Cs at 3.70 Å"}, "lowest_mixture_of_other_formulas": [{"formula": "ZnCl2", "space_group": "P4_2/nmc", "share_of_atoms": 0.5, "formation_energy_eV_per_atom": -1.424, "structure_is_from": "the Materials Project"}, {"formula": "Cs3Tl2Cl9", "space_group": "R-3c", "share_of_atoms": 0.389, "formation_energy_eV_per_atom": -1.647, "structure_is_from": "the Materials Project"}, {"formula": "TlCl3", "space_group": "C2/m", "share_of_atoms": 0.111, "formation_energy_eV_per_atom": -0.939, "structure_is_from": "the Materials Project"}], "energy_above_that_mixture_meV_per_atom": 26}, "notes_on_the_results": {"notes": ["DFT reaches this structure both by itself and after a learned potential has taken the relaxation's first steps. No distortion of lower symmetry was looked for, except any that an order of spins or orbitals brings, so the crystal may be unstable against one.", "The crystal's relaxation moved far from the starting structure.", "Through its 6 Cl, Tl shares corners with 6 Zn. Through its 4 Cl, Zn shares corners with 3 Tl. That count leaves out Cs.", "No moments survive from a start with parallel spins.", "The band gap is indirect, from a point near k = (0.31, 0.32, 0.61) to Γ. The least direct gap lies at Γ. Here k is in the reciprocal axes of the conventional cell."], "on_the_method": {"known_error": "On compounds with a large volume per atom in our tests, it missed measured formation enthalpies by 0.06 eV per atom and volumes by 1.7% on average. Its competing phases and elements may have used any of our builds. Put on one zero, their energies agreed within 0.13 meV per atom in nine of ten, but about one magnetic run in fifty ended in another state."}}, "run_times": {"relaxation_and_ground_state": ["The learned potential PET-MAD, first guess at the structure, which DFT may not use (12 atoms): 12 s on 4 vCPUs (AMD EPYC).", "r²SCAN+rVV10 single point, 3 runs (12 atoms): from 6 s (25 k-points) to 21 s (32 k-points, spin-polarised) on 4 vCPUs, summing to 47 s.", "r²SCAN+rVV10 single point (12 atoms, 196 k-points): 7 s on 16 vCPUs (Intel Xeon).", "r²SCAN+rVV10 relaxation, 2 runs (12 atoms): 9 s (32 k-points, 6 steps) and 19 s (25 k-points, 7 steps) on 16 vCPUs (Intel Xeon).", "r²SCAN+rVV10 relaxation (12 atoms, 25 k-points, 2 steps): 5 s on 4 vCPUs (AMD EPYC).", "r²SCAN+rVV10 single point with band energies (12 atoms, 32 k-points, bands at 51 k-points): 9 s on 16 vCPUs (Intel Xeon).", "r²SCAN+rVV10 single point with band energies, 2 runs (12 atoms, 32 k-points): 7 s (bands at 15 k-points) and 22 s (bands at 18 k-points) on 4 vCPUs.", "r²SCAN+rVV10+SOC single point with band energies (12 atoms, 25 k-points, bands at 9 k-points): 8 s on 16 vCPUs (Intel Xeon).", "Together these used 20 vCPU-minutes."]}}